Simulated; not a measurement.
{"formula": "Ca2Sn", "space_group": "Fm-3m", "property": "Seebeck coefficient against doping and temperature", "of": {"carriers": "holes"}, "method": {"name": "Boltzmann equation at a constant relaxation time, on r²SCAN's bands with spin–orbit coupling", "program": "The DFT code and BoltzTraP2 26.3.1", "known_error": "In our tests on 18 doped crystals with gaps under 1 eV in r²SCAN, it missed 76 measured coefficients by 24 μV/K in the median, and nine in ten by under 100."}, "notes": ["BoltzTraP2 interpolated the bands from 89 k-points that symmetry leaves distinct, and misses further points near the edges by about 1 meV.", "Each mass is that of one parabolic band with as many holes and the same conductivity or Seebeck coefficient. Those are of the holes alone, and count the undoped crystal's own among them.", "While one sign of carrier conducts, the coefficient depends on how the relaxation time changes with energy, and not on its length. The second set of values has scattering in proportion to the density of states, which in doped crystals missed measurements by more, nearly always falling short, and sometimes had the wrong sign.", "Doping only moves the Fermi level in the static crystal's bands, which is crude at 10²¹ per cm³. Phonon drag and polarons are left out, and whether the crystal can be so doped or so heated isn't calculated.", "The remaining notes are on the crystal's structure and ground state.", "With spin–orbit coupling a gap in r²SCAN is usually too narrow, so it needn't be nearer the real one than the gap without."], "caution": "Some of these results are doubtful; see the notes after them.", "values": {"net_doping_per_cm3": [1e+18, 1e+19, 1e+20, 1e+21], "seebeck_coefficient_microvolt_per_K": {"300 K": [700, 502, 313, 174], "600 K": [601, 641, 447, 258], "900 K": [-352, 42, 477, 297]}, "seebeck_coefficient_with_scattering_by_density_of_states_microvolt_per_K": {"300 K": [582, 384, 192, 41], "600 K": [-338, 513, 352, 181], "900 K": [-451, -462, 280, 274]}, "conductivity_over_relaxation_time_1e18_per_ohm_m_s": {"300 K": [0.013, 0.13, 1.2, 9.0], "600 K": [0.0088, 0.074, 0.73, 6.8], "900 K": [0.2, 0.14, 0.62, 5.9]}, "undoped_seebeck_coefficient_microvolt_per_K": {"600 K": -531, "900 K": -376}, "undoped_seebeck_coefficient_with_scattering_by_density_of_states_microvolt_per_K": {"600 K": -665, "900 K": -443}, "undoped_conductivity_over_relaxation_time_1e18_per_ohm_m_s": {"600 K": 0.0092, "900 K": 0.22}, "undoped_carriers_of_each_sign_per_cm3": {"600 K": 1.5e+17, "900 K": 4e+18}, "fermi_level_below_the_valence_band_top_eV": {"300 K": [-0.14, -0.08, -0.02, 0.05], "600 K": [-0.37, -0.25, -0.13, -0.01], "900 K": [-0.5, -0.43, -0.26, -0.08]}, "conductivity_mass_in_electron_masses": {"300 K": [2.2, 2.2, 2.3, 3.1], "600 K": [3.8, 3.8, 3.8, 4.1], "900 K": [4.6, 4.6, 4.6, 4.8]}, "seebeck_mass_in_electron_masses": {"300 K": [4.9, 5.0, 5.3, 7.6], "600 K": [7.4, 7.5, 7.5, 7.8], "900 K": [7.2, 7.2, 7.2, 7.1]}, "highest_power_factor_over_relaxation_time_1e10_W_per_m_K2_s": {"300 K": 27, "600 K": 45, "900 K": 52}, "doping_at_that_power_factor_per_cm3": {"300 K": 1e+21, "600 K": 1e+21, "900 K": 1e+21}, "seebeck_coefficient_at_that_power_factor_microvolt_per_K": {"300 K": 174, "600 K": 258, "900 K": 297}, "gap_of_these_bands_eV": 0.79}, "structure": {"cell": {"a": 7.544}, "sites": [["Ca", "8c", 0.25, 0.25, 0.25], ["Sn", "4a", 0, 0, 0]], "relaxed_in": "r²SCAN", "starting_structure": "a calculated one from the Alexandria database"}, "ground_state": {"method": "r²SCAN", "program": "dft", "energy_above_hull_meV_per_atom": 12, "magnetic_order": "none"}, "notes_on_the_results": {"notes": ["The undoped crystal's own electrons and holes change the coefficient by 10 μV/K or more up to 10¹⁸ per cm³ at 600 K and up to 10²⁰ at 900 K, and the second set's often at heavier doping and lower temperature too. Those values, of which some even have their sign reversed, hang on the gap, and on giving electrons and holes the same relaxation time. r²SCAN usually makes a gap too narrow. HSE06 gives these bands a gap of 0.93 eV.", "The bands have a gap of 0.79 eV, against a gap of 0.89 eV without spin–orbit coupling.", "Within 0.3 eV of their top, the valence bands have maxima at L (4 valleys), at X (3 valleys, 0.10 eV lower), at L (4 valleys, 0.21 eV lower), at Γ (one valley, 0.22 eV lower) and further off at other points. Valleys with a barrier of under 15 meV between them count as one.", "The undoped values hang on the gap, and the coefficient above all on the assumption that electrons and holes have the same relaxation time. At 300 K the gap is too wide for the sums to give them.", "The highest power factor is sought among the dopings of 10¹⁷ to 10²¹ per cm³ that give the coefficient the carriers' own sign, and leave the Fermi level within 0.5 eV of the gap. At 300, 600 and 900 K it is still rising at one of those limits.", "The remaining notes are on the crystal's structure and ground state.", "The crystal lies 12 meV per atom above another structure of this formula, one from the Materials Project in space group Pnma.", "At its size, the gap in r²SCAN is typically 20 to 40% too narrow, by our tests, and can be under half the real one."]}, "run_times": {"this_property": ["r²SCAN+SOC single point with band energies, 3 runs (3 atoms, 6×6×6 k-mesh): from 7 s (bands at 15 k-points) to 19 s (bands at 90 k-points) on 4 vCPUs (Intel Xeon), summing to 40 s.", "BoltzTraP2, band interpolation and Boltzmann transport (3 atoms, 5 bands, 89 irreducible k-points): 5 s on 4 vCPUs (Intel Xeon).", "BoltzTraP2, band interpolation and search for valleys (3 atoms, 5 bands, 89 irreducible k-points): 3 s on 4 vCPUs (Intel Xeon).", "Together these used 3.2 vCPU-minutes."]}}